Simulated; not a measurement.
{"formula": "CaMnFeC2", "space_group": "I-4m2", "property": "relaxed structure and formation energy", "method": {"name": "r²SCAN", "program": "dft", "known_error": "On magnetic metals in our tests, it missed measured formation enthalpies by 0.08 eV per atom and volumes by 2% on average. Its competing phases and elements may have used any of our builds. Put on one zero, their energies agreed within 0.13 meV per atom in nine of ten, but about one magnetic run in fifty ended in another state."}, "notes": ["A learned potential took the relaxation's first steps, and DFT finished it. No distortion of lower symmetry was looked for, except any that an order of spins or orbitals brings, so the crystal may be unstable against one.", "The hull is built from a list of measured and predicted phases of these elements, in the same method. Most of those were relaxed by a learned potential and then loosely by DFT, which in a few left the potential's cell as it was.", "In our tests the cohesive energies of 22 transition metals missed by 0.4 eV per atom on average, and a compound carries its elements' errors in proportion.", "The states at the Fermi level are averaged over about 0.1 eV.", "Our list of phases has no other structure of this formula, so none was compared.", "r²SCAN puts the magnetic metals Cr, Fe and Co too low in energy beside many of their compounds, so one that has been made can seem unstable, most of all where that element is among its competing phases. In our tests, the formation energies of CoSb, Co₂P, Zr₂Co, HfCo₂, FeGe, FeSi and Cr₃Si lay about 0.1 to 0.2 eV per atom above measured ones, but those of Pt's alloys with Cr or Fe (CrPt₃, FePt, FePt₃ and Fe₃Pt) lay about as far below.", "r²SCAN can give a metal moments that are too large, or that the real one lacks, and can choose the wrong order."], "caution": "Some of these results are doubtful; see the notes after them.", "values": {"formation_energy_eV_per_atom": -0.015, "energy_above_hull_meV_per_atom": 148, "cohesive_energy_eV_per_atom": 5.06, "band_gap_eV": 0.0, "states_at_fermi_level_per_eV_per_atom": 0.44, "unenhanced_sommerfeld_coefficient_mJ_per_K2_per_mol_of_atoms": 1.04, "density_g_per_cm3": 4.83, "volume_Å3_per_atom": 12.02, "magnetic_order": "ferromagnetic", "kind_of_order_is_decided_in_this_method": false, "net_moment_μB_per_formula_unit": 2.72, "dimensions_of_bonding": 3, "is_polar": false, "nearest_neighbours_Å": {"Fe–C": 1.95, "Mn–C": 1.95, "Ca–C": 2.92}, "neighbours": {"Ca": "8 C at 2.92 Å, 4 Mn at 3.08 Å and 4 Fe at 3.08 Å [CaC₈ cube; 2 more C at 3.49 Å]", "Mn": "4 C at 1.95 Å, 4 Fe at 2.42 Å and 4 Ca at 3.08 Å [MnC₄ tetrahedron, angles 103 to 123°]", "Fe": "4 C at 1.95 Å, 4 Mn at 2.42 Å and 4 Ca at 3.08 Å [FeC₄ tetrahedron, angles 103 to 123°]", "C": "2 Mn at 1.95 Å, 2 Fe at 1.95 Å and 4 Ca at 2.92 Å"}, "shortest_distances_of_other_pairs_Å": {"Ca–Ca": 3.42, "Mn–Mn": 3.42, "Fe–Fe": 3.42}, "lowest_mixture_of_other_formulas": [{"formula": "Ca2C3", "space_group": "C2/m", "share_of_atoms": 0.5, "formation_energy_eV_per_atom": -0.28, "structure_is_from": "our own calculations"}, {"formula": "Mn2C", "space_group": "Pnnm", "share_of_atoms": 0.3, "formation_energy_eV_per_atom": -0.077, "structure_is_by_analogy": true}, {"formula": "Fe", "share_of_atoms": 0.2}], "energy_above_that_mixture_meV_per_atom": 148}, "structure": {"cell": {"a": 3.422, "c": 10.264}, "sites": [["Ca", "2a", 0, 0, 0], ["Mn", "2c", 0, 0.5, 0.25], ["Fe", "2d", 0, 0.5, 0.75], ["C", "4e", 0, 0, 0.3402]], "relaxed_in": "r²SCAN", "before_relaxation": {"source": "a calculated one from the Alexandria database", "space_group": "I-4m2", "cell": {"a": 3.524, "c": 9.9}, "sites": [["Ca", "2a", 0, 0, 0], ["Mn", "2c", 0, 0.5, 0.25], ["Fe", "2d", 0, 0.5, 0.75], ["C", "4e", 0, 0, 0.3273]]}}, "notes_on_the_results": {"notes": ["Through its 8 C, Ca shares faces with 4 Ca, edges with 4 Ca, 4 Mn and 4 Fe, and corners with 8 Mn and 8 Fe. Through its 4 C, Mn shares edges with 4 Ca and 4 Fe, and corners with 8 Ca and 4 Mn (Mn–C–Mn 123°). Through its 4 C, Fe shares edges with 4 Ca and 4 Mn, and corners with 8 Ca and 4 Fe (Fe–C–Fe 123°).", "The formation energy is relative to fcc Ca, antiferromagnetic δ-Mn (lower in r²SCAN than its usual form), ferromagnetic bcc Fe and graphite.", "The magnetic order is undecided, since the lowest states are too close to rank with confidence."]}, "run_times": {"relaxation_and_ground_state": ["The learned potential PET-OMat, first guess at the structure, which DFT may not use (5 atoms): 7 s on 4 vCPUs (AMD EPYC).", "r²SCAN single point, 18 runs: from 10 s (5 atoms, 800 k-points, light settings) to 36 s (10 atoms, 400 k-points, spin-polarised, light settings) on 4 vCPUs (AMD EPYC), summing to 5.9 min.", "r²SCAN single point, 6 runs (spin-polarised): from 10 s (10 atoms, 400 k-points, light settings) to 23 s (20 atoms, 196 k-points, light settings) on 16 vCPUs (AMD EPYC), summing to 92 s.", "r²SCAN relaxation, 4 runs (spin-polarised): from 18 s (5 atoms, 1,600 k-points, 6 steps) to 29 s (5 atoms, 800 k-points, 16 steps) on 16 vCPUs (AMD EPYC), summing to 92 s.", "r²SCAN relaxation, 4 runs (5 atoms): from 16 s (576 k-points, spin-polarised, 2 steps) to 55 s (576 k-points, spin-polarised, 12 steps) on 4 vCPUs (AMD EPYC), summing to 1.9 min.", "r²SCAN single point with band energies (5 atoms, 1,600 k-points, bands at 348 k-points, spin-polarised): 16 s on 16 vCPUs (AMD EPYC).", "Together these used 85 vCPU-minutes."]}}